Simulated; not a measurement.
{"material": "amorphous SiO₂/largely crystalline HfO₂ with an oxide layer of 75% Ge and 25% Zr", "family": "dipole layers between amorphous silica and largely crystalline hafnia", "design": {"dopant": "Zr", "codopant": "Ge", "share": 75}, "added_cations_1e14_per_cm2": {"Ge": 5.44, "Zr": 1.81}, "method": "Learned potentials made this structure. NEP89 quenched the two films, and PET-MAD relaxed them, and then, with every mass set to 25 u, melted the middle of the stack at 5000 K, held it at 3200 K for 4.5 ps, cooled it to 1400 K in 9 ps and then to 100 K, and relaxed it. r²SCAN at 500 eV (PAW, Γ point, dipole correction) then relaxed it for up to 12 steps, towards 0.12 eV/Å. Atoms tagged 0 stayed where the potentials put them, and those tagged 2 moved as one body. The undoped stacks' and crystalline oxides' values were calculated beforehand in the DFT code, with the same PAW files. A threshold shift is the vacuum step of a blank, which is the same stack with a layer of HfO₂, less this stack's.", "check_against_measurements": "This method missed its check: for six elements, differences between mean shifts were 0.32 V off, where 0.25 was allowed and predicting no change gives 0.44. That supports a large change's direction, and not its size. The other quantities are unchecked. No measured shift was compared for Ge. No measured shift was compared for Zr.", "limits": "There is no silicon channel, gate metal or fixed charge, and the layer was put at the interface by hand. The potentials have no explicit long-range electrostatics. PET-MAD's energies favour large dipoles more than r²SCAN's do, so it probably exaggerates differences between layers. The slab's free faces can set its gap. The melt's height is fixed by an assumed volume for each oxide, which the added thickness mostly repeats.", "note": "This is one small glass. Its step scatters from glass to glass by 0.6 to 1.2 V, depending on the layer, so only the mean of many is a prediction. A state's shares are as the DFT code divides it among the atoms, and another division would give other shares.", "zero_of_the_shifts": "The blank only adds HfO₂ to HfO₂, which should shift nothing, yet its vacuum step lies 0.26 ± 0.05 V from that of the stack with no layer, for an unknown cause. So the zero of these shifts is unsure by about that much, and those from the blank were mostly more negative than the measured ones. This layer's mean shift is negative from the blank and positive from the stack with no layer, so the calculation doesn't show which way it moves a threshold.", "threshold_shift_of_all_cells_V": {"mean": -0.076, "standard_error": 0.07, "cells": 124, "mean_from_the_stack_with_no_layer": 0.179}, "r2SCAN": {"vacuum_step_hafnia_less_silica_eV": -1.647, "slab_gap_eV": 4.032, "highest_filled_state_shares": {"O": 0.96, "Si": 0.0, "Hf": 0.03, "Zr": 0.0, "Ge": 0.0}, "lowest_empty_state_shares": {"O": 0.41, "Si": 0.0, "Hf": 0.56, "Zr": 0.01, "Ge": 0.02}, "threshold_shift_V": 0.088, "largest_force_left_eV_per_angstrom": 0.06, "dopants": {"Ge": {"effective_coordination_number": 3.94, "oxygen_bond_angstrom": 1.753, "share_of_its_oxygens_on_Si": 0.29, "share_of_its_oxygens_on_Hf": 0.62}, "Zr": {"effective_coordination_number": 5.84, "oxygen_bond_angstrom": 2.098, "share_of_its_oxygens_on_Si": 0.0, "share_of_its_oxygens_on_Hf": 1.0}}, "Si_O_Si_bridges": 44, "oxygens_on_one_Si": 8, "O_O_bonds": 0}, "structure_from_the_learned_potentials": {"cell_angstrom": [10.5, 10.5, 29.0], "elements": "O O Si O O O O Si Si O O Si O O O Si O O Si Si Si O O Si O O O Si O O Si Si O O O O O Si Si O O O Si Si O O Si O O Si O O O O O O O O O Si O Si Si O O O O Si Si O O Si O Hf O Hf O Hf Hf O O Hf Hf O O O O Hf O O O O O O O Hf O Hf O Hf O Hf O O Hf O O Hf O O O Hf O Hf O O O O O Hf O O O Hf O O O O Hf Hf O Hf Hf Hf O O O Hf O O O O O Hf O O Zr O O O O Ge O O O Zr Ge Ge O O Ge O Ge O Ge O O O", "tags": "011101000101001110010010000011001100010010101110111010100001101011110111112211121121222211222112111112122111222222221111121112121221121222211222111111111111111111111111", "positions_angstrom": [[2.293, 9.936, 7.131], [7.714, 0.58, 10.066], [3.866, 6.65, 11.156], [2.696, 5.664, 10.614], [10.026, 10.475, 7.336], [6.896, 7.59, 12.816], [7.614, 9.796, 6.027], [3.198, 8.731, 6.537], [0.568, 2.601, 8.604], [3.792, 1.258, 12.778], [9.346, 1.275, 5.239], [3.925, 9.699, 11.265], [1.461, 1.271, 8.612], [9.196, 4.045, 5.371], [5.695, 2.979, 12.103], [6.489, 5.754, 9.654], [5.158, 1.904, 17.839], [6.15, 9.936, 8.183], [1.002, 10.329, 8.03], [7.046, 3.657, 11.536], [3.392, 6.002, 7.413], [3.493, 7.612, 7.689], [7.299, 4.997, 12.422], [0.441, 7.893, 5.736], [5.853, 1.203, 6.221], [0.282, 7.858, 7.378], [1.754, 5.787, 7.479], [6.083, 5.442, 6.678], [7.535, 6.762, 10.359], [5.006, 0.098, 10.42], [0.398, 6.431, 8.188], [9.341, 2.633, 6.16], [6.938, 4.221, 9.986], [3.557, 3.161, 10.708], [2.081, 8.043, 5.464], [0.166, 2.857, 7.062], [4.703, 9.292, 6.055], [2.937, 4.298, 9.729], [6.062, 10.117, 6.566], [10.09, 9.16, 5.155], [1.528, 6.782, 15.374], [6.029, 2.026, 8.682], [1.192, 7.622, 14.008], [9.2, 10.286, 5.931], [0.844, 9.45, 9.348], [1.476, 3.779, 9.241], [0.804, 9.959, 10.876], [9.614, 5.577, 7.593], [9.33, 6.522, 12.093], [4.092, 2.731, 12.211], [9.685, 2.433, 9.434], [6.267, 6.156, 8.121], [4.145, 6.629, 12.759], [4.55, 5.86, 6.212], [2.366, 10.251, 11.301], [10.116, 6.56, 5.224], [7.469, 5.895, 5.905], [5.995, 3.833, 6.682], [8.076, 2.392, 7.14], [6.217, 0.538, 9.387], [3.746, 8.19, 10.65], [9.087, 5.544, 6.016], [8.964, 1.534, 10.575], [3.85, 4.76, 8.382], [10.228, 0.66, 11.171], [0.156, 8.67, 11.56], [5.143, 5.971, 10.482], [0.183, 7.064, 11.419], [6.465, 2.39, 7.164], [8.268, 2.581, 11.618], [0.33, 6.604, 9.822], [7.743, 6.493, 11.96], [5.179, 7.801, 15.176], [7.999, 0.834, 19.81], [4.697, 0.53, 21.836], [8.189, 1.792, 23.414], [3.186, 1.965, 19.731], [1.247, 5.954, 19.519], [6.58, 3.585, 17.399], [6.435, 2.943, 23.843], [2.524, 5.225, 17.681], [6.377, 7.2, 16.723], [9.935, 4.377, 22.312], [4.974, 4.305, 18.484], [4.696, 5.78, 21.83], [9.942, 0.501, 23.789], [1.185, 0.535, 21.831], [4.691, 7.039, 23.412], [7.889, 7.874, 15.646], [1.196, 7.589, 18.119], [9.944, 8.192, 23.841], [8.192, 8.508, 22.028], [4.694, 8.506, 22.023], [2.89, 7.206, 19.903], [8.157, 4.487, 18.275], [4.69, 1.792, 23.414], [10.009, 1.833, 19.819], [2.974, 8.68, 18.466], [10.199, 8.249, 14.181], [3.289, 3.322, 18.146], [6.502, 9.937, 20.17], [1.186, 1.792, 23.413], [8.075, 7.447, 18.34], [1.186, 3.259, 22.022], [1.188, 7.043, 23.408], [3.011, 9.905, 20.167], [10.067, 7.069, 19.995], [9.793, 3.189, 18.311], [6.445, 0.501, 23.786], [4.689, 3.254, 22.02], [2.938, 5.75, 23.774], [9.942, 9.629, 22.315], [8.184, 5.785, 21.831], [2.937, 4.373, 22.309], [8.186, 3.258, 22.024], [1.18, 5.783, 21.828], [2.221, 8.84, 13.869], [6.464, 5.5, 20.184], [5.01, 0.3, 15.258], [9.887, 8.498, 18.568], [4.605, 9.989, 18.121], [2.939, 8.19, 23.84], [2.853, 4.599, 20.086], [4.911, 0.764, 19.807], [1.347, 2.265, 17.963], [6.44, 5.75, 23.787], [10.044, 4.52, 20.075], [6.439, 8.192, 23.845], [3.317, 10.424, 14.311], [6.444, 9.625, 22.317], [8.197, 0.534, 21.833], [1.404, 1.028, 19.829], [8.364, 5.9, 19.681], [6.438, 4.377, 22.314], [9.793, 1.853, 16.473], [9.936, 2.944, 23.841], [2.939, 0.5, 23.782], [8.19, 7.04, 23.416], [2.938, 2.941, 23.84], [6.418, 5.325, 16.433], [9.547, 9.779, 20.032], [1.191, 8.509, 22.018], [9.935, 5.751, 23.784], [2.942, 9.625, 22.315], [9.991, 9.523, 16.683], [3.586, 3.125, 16.176], [1.013, 0.553, 16.603], [1.162, 4.087, 15.231], [4.784, 7.348, 18.139], [1.247, 6.702, 12.632], [3.303, 3.682, 13.317], [9.061, 9.019, 15.212], [8.05, 2.092, 18.176], [1.191, 10.122, 18.462], [2.594, 9.888, 16.318], [4.558, 5.926, 19.652], [1.303, 5.402, 16.39], [5.267, 7.779, 13.463], [6.416, 1.995, 20.207], [8.538, 0.123, 14.708], [8.169, 1.201, 16.092], [4.6, 9.36, 12.79], [5.455, 0.419, 16.882], [7.174, 10.48, 17.089], [2.553, 3.123, 14.786], [7.033, 2.471, 15.768], [0.068, 5.114, 17.623], [1.925, 1.431, 14.822]]}, "structure_after_r2SCAN": {"cell_angstrom": [10.5, 10.5, 29.0], "elements": "O O Si O O O O Si Si O O Si O O O Si O O Si Si Si O O Si O O O Si O O Si Si O O O O O Si Si O O O Si Si O O Si O O Si O O O O O O O O O Si O Si Si O O O O Si Si O O Si O Hf O Hf O Hf Hf O O Hf Hf O O O O Hf O O O O O O O Hf O Hf O Hf O Hf O O Hf O O Hf O O O Hf O Hf O O O O O Hf O O O Hf O O O O Hf Hf O Hf Hf Hf O O O Hf O O O O O Hf O O Zr O O O O Ge O O O Zr Ge Ge O O Ge O Ge O Ge O O O", "tags": "011101000101001110010010000011001100010010101110111010100001101011110111112211121121222211222112111112122111222222221111121112121221121222211222111111111111111111111111", "positions_angstrom": [[2.293, 9.936, 7.131], [7.731, 0.599, 10.072], [3.947, 6.632, 11.168], [2.778, 5.627, 10.645], [10.026, 10.475, 7.336], [7.024, 7.597, 12.783], [7.614, 9.796, 6.027], [3.198, 8.731, 6.537], [0.568, 2.601, 8.604], [3.881, 1.31, 12.616], [9.346, 1.275, 5.239], [3.955, 9.695, 11.197], [1.461, 1.271, 8.612], [9.196, 4.045, 5.371], [5.827, 2.936, 11.931], [6.571, 5.77, 9.645], [5.642, 2.423, 17.598], [6.15, 9.936, 8.183], [1.002, 10.329, 8.03], [7.173, 3.675, 11.468], [3.392, 6.002, 7.413], [3.493, 7.612, 7.689], [7.39, 5.0, 12.381], [0.441, 7.893, 5.736], [5.853, 1.203, 6.221], [0.282, 7.858, 7.378], [1.754, 5.787, 7.479], [6.083, 5.442, 6.678], [7.636, 6.772, 10.34], [5.02, 0.104, 10.365], [0.398, 6.431, 8.188], [9.341, 2.633, 6.16], [7.075, 4.246, 9.925], [3.636, 3.109, 10.556], [2.081, 8.043, 5.464], [0.166, 2.857, 7.062], [4.703, 9.292, 6.055], [2.947, 4.291, 9.704], [6.062, 10.117, 6.566], [10.09, 9.16, 5.155], [1.944, 7.162, 15.192], [6.029, 2.026, 8.682], [1.381, 7.93, 13.872], [9.2, 10.286, 5.931], [0.853, 9.432, 9.326], [1.468, 3.783, 9.257], [0.825, 9.982, 10.838], [9.614, 5.577, 7.593], [9.46, 6.486, 12.1], [4.229, 2.757, 12.032], [9.674, 2.429, 9.394], [6.267, 6.156, 8.121], [4.256, 6.695, 12.773], [4.55, 5.86, 6.212], [2.403, 10.234, 11.202], [10.116, 6.56, 5.224], [7.469, 5.895, 5.905], [5.995, 3.833, 6.682], [8.076, 2.392, 7.14], [6.242, 0.547, 9.376], [3.813, 8.163, 10.631], [9.087, 5.544, 6.016], [9.0, 1.536, 10.559], [3.85, 4.76, 8.382], [10.284, 0.702, 11.14], [0.064, 8.738, 11.505], [5.238, 5.95, 10.512], [0.245, 7.138, 11.389], [6.465, 2.39, 7.164], [8.387, 2.61, 11.611], [0.384, 6.624, 9.815], [7.866, 6.49, 11.939], [5.299, 8.131, 15.081], [8.468, 1.355, 19.594], [5.159, 1.028, 21.602], [8.651, 2.29, 23.181], [3.668, 2.461, 19.509], [1.703, 6.451, 19.299], [7.064, 4.115, 17.155], [6.897, 3.441, 23.61], [3.001, 5.682, 17.454], [6.724, 7.7, 16.536], [10.397, 4.876, 22.078], [5.44, 4.822, 18.231], [5.158, 6.278, 21.596], [10.404, 0.999, 23.555], [1.648, 1.033, 21.597], [5.153, 7.537, 23.178], [7.95, 8.665, 15.368], [1.653, 8.076, 17.911], [10.406, 8.691, 23.608], [8.654, 9.006, 21.795], [5.156, 9.005, 21.789], [3.333, 7.691, 19.691], [8.64, 5.044, 17.996], [5.152, 2.29, 23.181], [10.476, 2.329, 19.632], [3.434, 9.17, 18.22], [10.326, 8.335, 14.141], [3.774, 3.796, 17.925], [6.97, 10.431, 19.93], [1.648, 2.291, 23.18], [8.539, 7.942, 18.055], [1.648, 3.757, 21.788], [1.65, 7.541, 23.175], [3.47, 10.41, 19.917], [10.515, 7.565, 19.771], [10.248, 3.687, 18.132], [6.908, 1.0, 23.552], [5.151, 3.752, 21.786], [3.4, 6.248, 23.54], [10.404, 10.128, 22.081], [8.647, 6.283, 21.598], [3.399, 4.871, 22.076], [8.648, 3.756, 21.79], [1.642, 6.281, 21.595], [2.248, 9.268, 13.752], [6.92, 6.052, 19.919], [5.371, 0.746, 15.042], [10.349, 8.988, 18.361], [5.098, 10.489, 17.871], [3.401, 8.688, 23.606], [3.317, 5.087, 19.861], [5.382, 1.252, 19.573], [1.797, 2.728, 17.761], [6.902, 6.248, 23.554], [10.482, 5.014, 19.864], [6.901, 8.69, 23.611], [3.652, 10.613, 14.24], [6.907, 10.123, 22.084], [8.659, 1.033, 21.599], [1.877, 1.536, 19.606], [8.812, 6.415, 19.423], [6.9, 4.875, 22.08], [10.227, 2.288, 16.3], [10.399, 3.442, 23.608], [3.401, 0.999, 23.548], [8.653, 7.538, 23.182], [3.4, 3.44, 23.606], [6.891, 5.852, 16.18], [9.965, 10.268, 19.814], [1.653, 9.008, 21.784], [10.398, 6.249, 23.55], [3.404, 10.124, 22.081], [10.375, 9.938, 16.436], [4.01, 3.554, 15.954], [1.38, 0.967, 16.443], [1.552, 4.454, 15.069], [5.197, 7.861, 17.954], [1.429, 6.96, 12.529], [3.558, 3.824, 13.089], [9.379, 9.489, 14.996], [8.492, 2.678, 18.025], [1.549, 10.597, 18.294], [2.987, 10.21, 16.237], [4.99, 6.418, 19.438], [1.753, 5.79, 16.197], [5.404, 7.866, 13.389], [6.862, 2.484, 20.004], [9.087, 0.628, 14.404], [8.635, 1.713, 15.752], [4.716, 9.417, 12.696], [5.922, 0.944, 16.631], [7.659, 11.08, 16.814], [2.906, 3.437, 14.638], [7.54, 3.023, 15.499], [0.544, 5.581, 17.453], [2.327, 1.742, 14.748]]}, "run_times": ["melt and quench of 2 cells with the learned potential PET-MAD, 64 runs (168 atoms): 2,061 to 5,232 s each on 4 vCPUs (AMD EPYC, Intel Xeon).", "r²SCAN relaxation, 128 runs (168 atoms): 105 to 713 s each on 16 vCPUs (AMD EPYC, Intel Xeon).", "HSE06 single point, 3 runs (168 atoms): 410 to 518 s each on 16 vCPUs (AMD EPYC)."]}